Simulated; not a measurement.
{"formula": "Ba4B2ON4", "space_group": "Cmce", "property": "point defect", "of": {"defect": "Eu on Ba's site", "site": ["Ba", "8f", 0, 0.1936, 0.3065]}, "method": {"name": "HSE06 supercell at one k-point, with the atoms held where r²SCAN left them after a search in PBEsol, and corrected for its size", "program": "VASP 6.6.1, with our DFT code for the band gap and the permittivities, and pydefect 0.10.1 for the correction", "known_error": "Levels of a 4f shell weren't checked against measurement, but in r²SCAN Eu's lay 1.1 and 2.9 eV nearer the valence band, in two crystals, than an empirical model of spectra puts them."}, "notes": ["VASP then ran HSE06 on five of the defect's structures and on the perfect cell, with the atoms held. Those are the states that were stable in r²SCAN or might become so, with any other spin that lay lowest in PBEsol but that neither of the two could hold, and the hybrid hasn't tested any other charge. The valence-band top is the perfect cell's highest level, moved by r²SCAN's step from its k-point to the true top, and the gap of 4.0 eV is HSE06's by our DFT code.", "Each charge's spin was set by Hund's rule. Only the nearest neighbours are listed, so longer bonds may be left out.", "The remaining notes are on the crystal's structure and ground state.", "The gap in r²SCAN is typically 20 to 30% too narrow, by our tests."], "structure": {"cell": {"a": 15.813, "b": 7.295, "c": 7.323}, "sites": [["Ba", "8d", 0.1741, 0, 0], ["Ba", "8f", 0, 0.1936, 0.3065], ["B", "8d", 0.3623, 0, 0], ["O", "4a", 0, 0, 0], ["N", "16g", 0.1342, 0.13, 0.6289]], "relaxed_in": "r²SCAN", "starting_structure": "a measured one from the Crystallography Open Database"}, "values": {"host_band_gap_eV": 4.0, "stable_charges": [1, 0, -1], "further_charges_may_be_stable": true, "transition_levels": [{"charges": "+1/0", "above_valence_band_eV": 1.77, "below_conduction_band_eV": 2.23}, {"charges": "0/-1", "above_valence_band_eV": 3.87, "below_conduction_band_eV": 0.14}]}, "ground_state": {"method": "r²SCAN", "program": "our DFT code", "energy_above_hull_meV_per_atom": 0, "magnetic_order": "none"}, "notes_on_the_results": {"notes": ["Charges from +3 to −1 were calculated, in a supercell of 66 atoms whose images lie 10.3 Å apart. There, at one mean-value k-point, away from Γ, VASP relaxed 23 defect structures with PBEsol, and then, with r²SCAN, the best at each charge that the defect held. A relaxation stops, often at its first step in the second functional, once it is predicted to gain under 4 meV more in the first or 8 meV in the second, and that gain is counted. One that runs out of steps may have up to 50 meV left. The size correction (after Kumagai and Oba) uses a static permittivity of 16.3 to 18.0 by axis. Of two sites it is on the one that is lowest at a charge of +1, by 0.70 eV in PBEsol. Its other charges were started only there, and on another site its levels may differ.", "As the Fermi level rises through the gap, the defect's charge goes from +1 to 0, then −1. (+1/0) lies 1.77 eV above the valence-band top and 2.23 eV below the conduction-band bottom. (0/−1) lies 3.87 eV above the valence-band top and 0.14 eV below the conduction-band bottom.", "Counting from the valence-band top, the study from r²SCAN's energies, in the same gap, has (+2/+1) at 0.21 eV; (+1/0) at 1.82 eV; (0/−1) at 3.78 eV.", "At a charge of +1, with six unpaired electrons and 98% of the atoms' spin on one Eu, it has 2 O at 2.32 Å, 4 N at 2.47 to 2.94 Å and 2 B at 2.95 Å, where Ba had 2 O at 2.65 Å, 6 N at 2.80 to 3.21 Å and 2 B at 2.96 Å (of which 2 N are now 3.52 to 3.72 Å away), and one N atom has moved 0.7 Å towards the defect's site. At a charge of 0, with seven unpaired electrons and 99% of the atoms' spin on one Eu, it has 2 O at 2.51 Å, 6 N at 2.59 to 3.31 Å and 2 B at 2.94 Å, where Ba had 2 O at 2.65 Å, 6 N at 2.80 to 3.21 Å and 2 B at 2.96 Å. At a charge of −1, with eight unpaired electrons and 94% of the atoms' spin on one Eu, it has 2 O at 2.50 to 2.53 Å, 4 N at 2.64 to 3.02 Å and 2 B at 2.96 Å, where Ba had 2 O at 2.65 Å, 6 N at 2.80 to 3.21 Å and 2 B at 2.96 Å (of which 2 N are now 3.60 to 3.66 Å away).", "At a charge of +3 the run of a structure that isn't among the stable ones in r²SCAN didn't finish soundly, and is left out.", "Where Eu has a partly filled d or f shell, its levels are less sure, since its structures and spins come from semilocal functionals, and a hybrid too can misplace such a shell. At a charge of +3 a state with six unpaired electrons lay lowest in PBEsol, but had some of its charge in a band. So the one that was kept, with four unpaired electrons, may be an excited state, and that charge more stable than it seems. Spin–orbit coupling is left out, though it is strong in the f shell of Eu.", "In the study in r²SCAN, the last electron at a charge of −1 is bound hardly more deeply, if at all, than one that traps itself in the perfect crystal, which gains at least 0.18 eV with its self-interaction avoided. So it may belong or pass to the host, and that charge may not be stable. HSE06 often makes so wide a gap too narrow, by a few tenths of an eV or, in the widest, by over 2 eV, so levels may lie further from one edge or both than is given, and one just inside the true gap may be missed."]}, "run_times": {"this_property": ["Our DFT code, r²SCAN single point (22 atoms, 36 k-points): 8 s on 4 vCPUs (AMD EPYC).", "Our DFT code, HSE06 single point with band energies, 2 runs (22 atoms, 3×3×3 k-mesh): 55 s (bands at 1 k-point) and 2.9 min (bands at 2 k-points) on 16 vCPUs.", "Our DFT code, r²SCAN single point with band energies (22 atoms, 48 k-points, bands at 4 k-points): 15 s on 4 vCPUs (AMD EPYC).", "Our DFT code, r²SCAN DFPT Γ-point phonons, permittivity and Born charges with their ground state (22 atoms, 36 k-points, further k-points of its own for the field's response): 55 s on 16 vCPUs (AMD EPYC).", "pydefect, finite-size charge corrections, 28 runs: 2 to 4 s each on 4 vCPUs, summing to 70 s.", "Its runs, timed or not, include those on the perfect crystal, and the semilocal search for the defect's structures."]}}